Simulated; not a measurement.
{"formula": "NaSr3RuO6", "space_group": "R-3c", "property": "Bader charges", "method": {"name": "r²SCAN, with Bader's analysis of the density", "program": "our DFT code", "known_error": "In our tests on over 100 crystals, our DFT code's and VASP's mean charges of an element differed by 0.01 e in the median, and by about 0.3 e at most, in perchlorates, where our DFT code's match a calculation with all the electrons."}, "notes": ["A Bader charge is not an oxidation state: in a salt it's usually smaller, and in an alloy it also counts how the atoms share the space.", "Our own script averages the atoms' charges, and gives any maximum of the density on a bond between two like atoms of a non-metal or metalloid to those atoms.", "The remaining notes are on the crystal's structure and ground state.", "r²SCAN can choose the wrong magnetic order, or give one to a crystal that really has none."], "caution": "The crystal's structure or ground state is in some doubt; see the notes after the results.", "values": {"mean_charges_e": {"Na": 0.86, "Sr": 1.59, "Ru": 2.02, "O": -1.28}, "mean_basin_volumes_Å3": {"Na": 7.9, "Sr": 16.5, "Ru": 9.7, "O": 14.5}}, "structure": {"cell": {"a": 9.632, "c": 11.511}, "sites": [["Na", "6a", 0, 0, 0.25], ["Sr", "18e", 0.3581, 0, 0.25], ["Ru", "6b", 0, 0, 0], ["O", "36f", 0.0229, 0.1774, 0.4005]], "relaxed_in": "r²SCAN", "starting_structure": "a measured one from the Crystallography Open Database"}, "ground_state": {"method": "r²SCAN", "program": "our DFT code", "energy_above_hull_meV_per_atom": 0, "magnetic_order": "antiferromagnetic"}, "notes_on_the_results": {"notes": ["The remaining notes are on the crystal's structure and ground state.", "Without a U, the gap in r²SCAN of a compound with moments on an open d shell can be several times too narrow.", "The ground state leaves out spin–orbit coupling, which is strong on Ru, and can change or remove the moments, and with them the order and any gap."]}, "run_times": {"this_property": ["Our DFT code, r²SCAN single point with Bader charges (22 atoms, 128 k-points, spin-polarised): 29 s on 16 vCPUs (AMD EPYC)."]}}